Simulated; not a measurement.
{"formula": "LiMgInMo3O12", "space_group": "P-1", "property": "Bader charges", "method": {"name": "r²SCAN, with Bader's analysis of the density", "program": "our DFT code", "known_error": "In our tests on over 100 crystals, our DFT code's and VASP's mean charges of an element differed by 0.01 e in the median, and by about 0.3 e at most, in perchlorates, where our DFT code's match a calculation with all the electrons."}, "notes": ["Sites are numbered by element in the order of the structure's list, and are given only where an element's atoms differ by 0.05 e or more.", "A Bader charge is not an oxidation state: in a salt it's usually smaller, and in an alloy it also counts how the atoms share the space.", "Our own script averages the atoms' charges, and gives any maximum of the density on a bond between two like atoms of a non-metal or metalloid to those atoms.", "The remaining notes are on the crystal's structure and ground state.", "In a wide-gap oxide of Ti, V, Nb, Ta, Mo or W, the gap in r²SCAN is typically 0 to 15% below the measured edge of absorption, by our tests."], "structure": {"cell": {"a": 6.988, "b": 8.45, "c": 9.759, "alpha": 96.18, "beta": 106.52, "gamma": 101.67}, "sites": [["Li", "2i", 0.0411, 0.1075, 0.3004], ["Mg", "2i", 0.4609, 0.3058, 0.5061], ["In", "2i", 0.2459, 0.6979, 0.9045], ["Mo", "2i", 0.017, 0.2995, 0.617], ["Mo", "2i", 0.3018, 0.3973, 0.1659], ["Mo", "2i", 0.4943, 0.0072, 0.2486], ["O", "2i", 0.002, 0.1244, 0.695], ["O", "2i", 0.0582, 0.2667, 0.1469], ["O", "2i", 0.1492, 0.2804, 0.4863], ["O", "2i", 0.1506, 0.4762, 0.7565], ["O", "2i", 0.2353, 0.6873, 0.4689], ["O", "2i", 0.2492, 0.5629, 0.0814], ["O", "2i", 0.267, 0.8755, 0.7614], ["O", "2i", 0.3393, 0.9051, 0.074], ["O", "2i", 0.3623, 0.1406, 0.3163], ["O", "2i", 0.4397, 0.2971, 0.0734], ["O", "2i", 0.4448, 0.4752, 0.351], ["O", "2i", 0.4568, 0.136, 0.6398]], "relaxed_in": "r²SCAN", "starting_structure": "a calculated one from the Materials Project"}, "values": {"mean_charges_e": {"Li": 0.91, "Mg": 1.78, "In": 2.11, "Mo": 2.77, "O": -1.09}, "charges_of_unlike_sites_e": {"O1": -1.02, "O2": -1.09, "O3": -1.17, "O4": -1.13, "O5": -1.1, "O6": -1.03, "O7": -1.11, "O8": -1.03, "O9": -1.16, "O10": -1.05, "O11": -1.16, "O12": -1.05}, "mean_basin_volumes_Å3": {"Li": 3.3, "Mg": 4.7, "In": 11.5, "Mo": 11.0, "O": 17.3}}, "ground_state": {"method": "r²SCAN", "program": "our DFT code", "energy_above_hull_meV_per_atom": 0, "magnetic_order": "none"}, "notes_on_the_results": {"notes": ["The basins leave out 2% of the cell, where the density is under 0.001 electrons per bohr³."]}, "run_times": {"this_property": ["Our DFT code, r²SCAN single point with Bader charges (36 atoms, 90 k-points): 38 s on 16 vCPUs (AMD EPYC)."]}}